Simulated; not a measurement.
{"material": "TiIr on AlGaN₂(0001)", "family": "contacts to nitride semiconductors", "design": {"semiconductor": "AlGaN2", "face": "(0001)", "contact": "TiIr"}, "name": "TiIr on AlGaN₂(0001)", "semiconductor": "AlGaN2", "semiconductor_face": "(0001)", "contact": "TiIr", "contact_structure": "relaxed from COD 1523519", "contact_space_group": "P4/mmm", "spin": "none, so any magnetic order is left out", "terminating_element": null, "segregated_element": null, "method": "Periodic cells of alternating semiconductor and contact, each with two interfaces and its own orientation of the contact, which takes the strain. The learned potential PET-MAD chose each cell's endings and arrangement. Our DFT code then relaxed all but the semiconductor's middle in r²SCAN (PAW, 480 eV). A barrier joins r²SCAN's Fermi level to the bulk's HSE06 band edges through the electrostatic potential in that middle, with spin–orbit coupling in the valence edge. It is the named face's, and the interface energy is the mean of that face's and the opposite one's. The interface energy is against the bulk semiconductor and the strained contact, whose strain energy is the learned potential's, at the chemical potentials given, which are in the middle of any range that is left free, and against the pure element for any added atoms. That with no reservoir has each cell at the potentials that favour it least, of those that the two crystals allow with the difference between the two mixed elements held as given. A relaxation has settled once its forces are under 0.12 eV/Å and the next step promises under 0.03 eV, or once they are under 0.35 eV/Å and two steps have gained under 0.03 eV.", "check_against_measurements": {"summary": "This method failed its comparison with measurements on such contacts. Against published electron barriers of 13 contacts on GaN and AlN, it was 1.16 eV off (root mean square), though studies of n-type and p-type layers differ by more than that among themselves. Within one study, the difference between two contacts was 1.00 eV off, which is worse than the 0.42 eV of predicting none. AlGaN₂, BN, most compounds and interface energies are unchecked. That comparison came before the search was made to favour stoichiometric faces, and a rerun of most of its cases was still worse than predicting none. The calculated gaps of GaN and AlN are 3.15 and 5.61 eV, against a measured 3.43 (Liu et al., MRS Proceedings) and 6.02 (Physical Review B 82, 075208, 2010). So these values are this method's, and aren't known to be a real contact's.", "properties": {}}, "notes": ["across this face the ordered alloy is a stack of pure planes, and each face is tried with only three of its four endings, so which parent compound's layer the contact meets, and a surplus of up to a plane, needn't be a preference", "on this polar face the barrier is rough, as the potential's slope in the semiconductor's middle is followed in a straight line to the face", "every interface is clean and at 0 K; the search lets the outer 3 to 4 Å of each crystal mix, which for a reactive metal can take up most or all of the contact, as that may be only 11 Å thick", "the search is short and can miss the lowest arrangement, and the barriers have no image lowering or band bending", "the k-mesh is shifted to leave out the zone's centre, so states at a band's very edge aren't sampled; a negative barrier means that the Fermi level lies in the band, and its size is rough", "VASP supplied the band edges' small steps from the k-mesh to the true extrema, and the spin–orbit shift", "the two mixed elements' chemical potentials differ as the energies of formation of AlN and GaN do, or as nearly as the contact allows", "in choosing the cells, any more or less N than a stoichiometric face has was priced at whichever end of the semiconductor's range of chemical potentials favours it least", "AlGaN₂ is an ordered crystal, which stands for the alloy with equal parts", "the search could add or remove outer atoms, so the element that meets the contact needn't be the one that usually ends this face"], "caution": "Some of these results are doubtful; see the notes after them.", "electron_barrier_eV": 1.65, "hole_barrier_eV": 2.53, "hse06_band_gap_eV": 4.18, "interface_energy_J_per_m2": 0.53, "interface_energy_with_no_reservoir_J_per_m2": 1.38, "values_are": "means over the cells", "cells_without_a_result": 0, "barrier_standard_error_eV": 0.4, "barrier_standard_error_is": "from these cells' scatter", "chemical_potentials_against_the_elements_eV": {"Al": -2.6, "Ga": -0.65, "N": -0.65, "Ti": -0.94, "Ir": -0.94}, "cells": [{"contact_face": "(100)", "contact_strains_percent": [5.6, -6.9], "area_angstrom2": 60.0, "formula": "Al28Ga35Ir24N70Ti31", "electron_barrier_eV": 1.25, "hole_barrier_eV": 2.94, "interface_energy_J_per_m2": -0.22, "rough_electron_barrier_at_the_opposite_face_eV": 1.24, "k_mesh": [6, 2, 1], "largest_force_eV_per_angstrom": 0.104, "relaxation_settled": true, "thickest_mixed_layer_angstrom": 0.0, "contact_atoms": 55, "contact_atoms_over_3.6_angstrom_from_the_semiconductors": 36, "structure_from_the_learned_potential": {"lattice_angstrom": [[0.0, 5.448, 0.0], [-11.009, -2.724, 0.0], [3.304, -0.305, 38.093]], "species": ["Ti", "Ti", "Ti", "Ti", "Ti", "Ti", "Ir", "Ir", "Ir", "Ir", "Ir", "Ir", "Ti", "Ti", "Ti", "Ti", "Ti", "Ti", "N", "N", "N", "N", "N", "N", "N", "Ga", "Ga", "Ga", "Ga", "Ga", "Ga", "Ga", "N", "N", "N", "N", "N", "N", "N", "Al", "Al", "Al", "Al", "Al", "Al", "Al", "N", "N", "N", "N", "N", "N", "N", "Ga", "Ga", "Ga", "Ga", "Ga", "Ga", "Ga", "N", "N", "N", "N", "N", "N", "N", "Al", "Al", "Al", "Al", "Al", "Al", "Al", "N", "N", "N", "N", "N", "N", "N", "Ga", "Ga", "Ga", "Ga", "Ga", "Ga", "Ga", "N", "N", "N", "N", "N", "N", "N", "Al", "Al", "Al", "Al", "Al", "Al", "Al", "N", "N", "N", "N", "N", "N", "N", "Ga", "Ga", "Ga", "Ga", "Ga", "Ga", "Ga", "N", "N", "N", "N", "N", "N", "N", "Al", "Al", "Al", "Al", "Al", "Al", "Al", "N", "N", "N", "N", "N", "N", "N", "Ga", "Ga", "Ga", "Ga", "Ga", "Ga", "Ga", "N", "N", "N", "N", "N", "N", "Ti", "Ti", "Ti", "Ti", "N", "Ti", "Ti", "Ti", "Ir", "Ir", "Ir", "Ir", "Ir", "Ir", "Ti", "Ti", "Ti", "Ti", "Ti", "Ti", "Ir", "Ir", "Ir", "Ir", "Ir", "Ir", "Ti", "Ti", "Ti", "Ti", "Ti", "Ti", "Ir", "Ir", "Ir", "Ir", "Ir", "Ir"], "cartesian_positions_angstrom": [[-9.421, 0.142, -15.474], [-5.782, 0.137, -15.415], [-2.066, 2.861, -15.418], [-2.031, 0.138, -15.371], [-5.816, 2.863, -15.37], [-9.428, 2.863, -15.368], [-3.916, 1.488, -13.891], [-3.925, 4.214, -13.892], [-7.65, 1.523, -13.88], [-0.197, 4.244, -13.881], [-7.662, -1.236, -13.874], [-0.187, 1.49, -13.876], [-1.867, 2.853, -12.529], [-5.983, 0.126, -12.528], [-9.426, 0.154, -12.518], [-5.515, 2.855, -12.412], [-2.329, 0.132, -12.404], [-9.452, 2.884, -12.14], [-1.594, 2.726, -10.557], [-6.269, 0.002, -10.558], [-9.436, -0.017, -10.531], [-4.807, 2.738, -10.535], [-3.056, 0.014, -10.532], [-7.976, 2.71, -10.527], [-10.903, 2.711, -10.528], [-7.848, -0.94, -9.879], [-0.015, 1.786, -9.877], [-4.662, -0.886, -9.885], [-3.201, 1.838, -9.885], [-6.392, 1.822, -9.844], [-1.475, 4.544, -9.84], [-9.437, 1.754, -9.698], [-4.708, -0.898, -7.937], [-3.154, 1.826, -7.937], [-0.004, 1.814, -7.916], [-7.858, -0.909, -7.917], [-6.305, 1.817, -7.911], [-1.557, 4.541, -7.908], [-9.436, 1.796, -7.811], [-3.142, 0.008, -7.33], [-4.722, 2.732, -7.331], [-6.288, -0.001, -7.322], [-1.576, 2.723, -7.32], [-7.857, 2.731, -7.286], [-0.006, 0.007, -7.284], [-9.436, -0.028, -7.283], [-9.437, -0.011, -5.416], [-6.289, 0.001, -5.443], [-7.86, 2.727, -5.419], [-3.146, 0.004, -5.449], [-4.72, 2.728, -5.45], [-0.006, 0.003, -5.418], [-1.577, 2.724, -5.442], [-11.016, -0.906, -4.742], [-7.858, -0.906, -4.743], [-9.437, 1.815, -4.748], [-4.716, -0.906, -4.757], [-6.286, 1.816, -4.751], [-1.579, 4.54, -4.751], [-3.149, 1.818, -4.756], [-11.009, -0.908, -2.798], [-7.864, -0.908, -2.798], [-9.436, 1.816, -2.798], [-4.718, -0.908, -2.798], [-6.291, 1.816, -2.798], [-1.573, 4.54, -2.798], [-3.145, 1.816, -2.798], [-9.436, 0.0, -2.226], [-6.291, 0.0, -2.226], [-7.864, 2.724, -2.226], [-3.145, 0.0, -2.226], [-4.718, 2.724, -2.226], [0.0, 0.0, -2.226], [-1.573, 2.724, -2.226], [-9.436, 0.0, -0.334], [-6.291, 0.0, -0.334], [-7.864, 2.724, -0.334], [-3.145, 0.0, -0.334], [-4.718, 2.724, -0.334], [0.0, 0.0, -0.334], [-1.573, 2.724, -0.334], [-11.009, -0.908, 0.334], [-7.864, -0.908, 0.334], [-9.436, 1.816, 0.334], [-4.718, -0.908, 0.334], [-6.291, 1.816, 0.334], [-1.573, 4.54, 0.334], [-3.145, 1.816, 0.334], [-11.009, -0.908, 2.3], [-7.864, -0.908, 2.3], [-9.436, 1.816, 2.3], [-4.718, -0.908, 2.3], [-6.291, 1.816, 2.3], [-1.573, 4.54, 2.3], [-3.145, 1.816, 2.3], [-9.436, 0.0, 2.872], [-6.291, 0.0, 2.872], [-7.864, 2.724, 2.872], [-3.145, 0.0, 2.872], [-4.718, 2.724, 2.872], [0.0, 0.0, 2.872], [-1.573, 2.724, 2.872], [-9.438, 0.002, 4.774], [-6.291, 0.002, 4.774], [-7.864, 2.724, 4.772], [-3.146, 0.001, 4.773], [-4.719, 2.724, 4.772], [-0.001, 0.0, 4.772], [-1.574, 2.725, 4.772], [-11.01, -0.908, 5.421], [-7.864, -0.908, 5.42], [-9.436, 1.819, 5.423], [-4.719, -0.908, 5.421], [-6.292, 1.819, 5.424], [-1.573, 4.541, 5.422], [-3.147, 1.818, 5.422], [-4.718, -0.91, 7.399], [-9.434, 1.821, 7.403], [0.001, 1.814, 7.4], [-6.291, 1.82, 7.404], [-1.572, 4.539, 7.4], [-3.146, 1.818, 7.401], [-7.863, -0.909, 7.397], [-9.434, 0.002, 7.942], [-6.291, 0.001, 7.942], [-7.863, 2.728, 7.96], [-3.147, 0.0, 7.944], [-1.571, 2.723, 7.948], [-0.002, -0.0, 7.954], [-4.716, 2.725, 7.957], [-9.431, 0.004, 9.845], [-6.295, 0.005, 9.844], [-3.153, 0.001, 9.85], [-1.566, 2.723, 9.858], [-0.007, -0.002, 9.872], [-4.714, 2.725, 9.878], [-7.866, 2.73, 9.884], [-7.861, -0.887, 10.502], [-1.593, 4.536, 10.492], [-3.13, 1.808, 10.495], [-10.992, -0.901, 10.49], [-4.73, -0.893, 10.493], [-9.444, 1.805, 10.495], [-6.288, 1.806, 10.492], [-1.635, 4.514, 12.467], [-10.95, -0.901, 12.455], [-3.096, 1.778, 12.478], [-4.752, -0.879, 12.456], [-9.458, 1.774, 12.484], [-6.281, 1.776, 12.481], [-4.661, 2.662, 13.191], [-0.082, 5.372, 13.222], [-7.875, 2.678, 13.176], [-1.476, 2.647, 13.298], [-7.856, -0.861, 12.468], [-3.23, -0.055, 13.361], [-9.39, -0.006, 13.429], [-6.314, 0.008, 13.444], [-0.507, 3.866, 15.395], [-4.409, 1.147, 15.391], [-0.725, 1.147, 15.415], [-4.263, 3.878, 15.434], [-7.959, -1.554, 15.452], [-7.925, 1.152, 15.386], [-2.483, 2.546, 16.676], [-9.775, 2.55, 16.678], [-2.461, -0.183, 16.682], [-6.143, 2.549, 16.723], [-9.806, -0.184, 16.712], [-6.117, -0.184, 16.737], [-4.288, 3.902, 18.331], [-7.981, -1.548, 18.333], [-0.607, 1.185, 18.308], [-4.256, 1.187, 18.309], [-7.987, 1.183, 18.308], [-0.646, 3.912, 18.295], [-6.126, -0.166, 19.699], [-9.825, -0.167, 19.731], [-2.421, 2.558, 19.736], [-6.126, 2.556, 19.728], [-9.828, 2.557, 19.735], [-2.432, -0.166, 19.723], [-4.288, 3.908, 21.229], [-7.961, -1.54, 21.23], [-0.628, 1.188, 21.263], [-4.292, 1.196, 21.219], [-7.962, 1.194, 21.22], [-0.62, 3.913, 21.26]]}, "structure_relaxed_in_r2scan": {"lattice_angstrom": [[0.0, 5.448, 0.0], [-11.009, -2.724, 0.0], [3.307, -0.292, 38.077]], "species": ["Ti", "Ti", "Ti", "Ti", "Ti", "Ti", "Ir", "Ir", "Ir", "Ir", "Ir", "Ir", "Ti", "Ti", "Ti", "Ti", "Ti", "Ti", "N", "N", "N", "N", "N", "N", "N", "Ga", "Ga", "Ga", "Ga", "Ga", "Ga", "Ga", "N", "N", "N", "N", "N", "N", "N", "Al", "Al", "Al", "Al", "Al", "Al", "Al", "N", "N", "N", "N", "N", "N", "N", "Ga", "Ga", "Ga", "Ga", "Ga", "Ga", "Ga", "N", "N", "N", "N", "N", "N", "N", "Al", "Al", "Al", "Al", "Al", "Al", "Al", "N", "N", "N", "N", "N", "N", "N", "Ga", "Ga", "Ga", "Ga", "Ga", "Ga", "Ga", "N", "N", "N", "N", "N", "N", "N", "Al", "Al", "Al", "Al", "Al", "Al", "Al", "N", "N", "N", "N", "N", "N", "N", "Ga", "Ga", "Ga", "Ga", "Ga", "Ga", "Ga", "N", "N", "N", "N", "N", "N", "N", "Al", "Al", "Al", "Al", "Al", "Al", "Al", "N", "N", "N", "N", "N", "N", "N", "Ga", "Ga", "Ga", "Ga", "Ga", "Ga", "Ga", "N", "N", "N", "N", "N", "N", "Ti", "Ti", "Ti", "Ti", "N", "Ti", "Ti", "Ti", "Ir", "Ir", "Ir", "Ir", "Ir", "Ir", "Ti", "Ti", "Ti", "Ti", "Ti", "Ti", "Ir", "Ir", "Ir", "Ir", "Ir", "Ir", "Ti", "Ti", "Ti", "Ti", "Ti", "Ti", "Ir", "Ir", "Ir", "Ir", "Ir", "Ir"], "cartesian_positions_angstrom": [[-9.429, 0.14, -15.552], [-5.773, 0.143, -15.367], [-2.095, 2.868, -15.372], [-1.918, 0.142, -15.288], [-5.942, 2.862, -15.29], [-9.433, 2.865, -15.525], [-3.921, 1.488, -13.926], [-3.94, 4.213, -13.923], [-7.839, 1.517, -13.9], [-0.024, 4.242, -13.902], [-7.832, -1.248, -13.893], [-0.027, 1.48, -13.896], [-1.712, 2.821, -12.579], [-6.149, 0.097, -12.576], [-9.433, 0.145, -12.426], [-5.39, 2.818, -12.448], [-2.471, 0.091, -12.448], [-9.447, 2.867, -12.13], [-1.57, 2.728, -10.572], [-6.292, 0.004, -10.57], [-9.435, -0.002, -10.45], [-4.796, 2.736, -10.532], [-3.066, 0.012, -10.532], [-7.981, 2.716, -10.477], [-10.891, 2.715, -10.479], [-7.848, -0.936, -9.86], [-0.014, 1.789, -9.86], [-4.68, -0.878, -9.921], [-3.183, 1.846, -9.922], [-6.388, 1.822, -9.871], [-1.476, 4.545, -9.87], [-9.435, 1.768, -9.666], [-4.714, -0.896, -7.94], [-3.149, 1.828, -7.941], [-0.007, 1.815, -7.882], [-7.856, -0.908, -7.881], [-6.302, 1.815, -7.908], [-1.561, 4.539, -7.908], [-9.436, 1.798, -7.77], [-3.143, 0.009, -7.353], [-4.72, 2.733, -7.353], [-6.284, 0.002, -7.326], [-1.579, 2.726, -7.326], [-7.851, 2.729, -7.286], [-0.012, 0.005, -7.286], [-9.436, -0.029, -7.275], [-9.436, -0.013, -5.396], [-6.284, 0.002, -5.431], [-7.856, 2.725, -5.405], [-3.146, 0.004, -5.45], [-4.717, 2.728, -5.45], [-0.008, 0.001, -5.404], [-1.579, 2.726, -5.431], [-11.018, -0.907, -4.75], [-7.854, -0.907, -4.75], [-9.436, 1.814, -4.756], [-4.713, -0.907, -4.768], [-6.281, 1.816, -4.759], [-1.582, 4.54, -4.759], [-3.15, 1.817, -4.768], [-11.009, -0.908, -2.798], [-7.864, -0.908, -2.798], [-9.436, 1.816, -2.798], [-4.718, -0.908, -2.798], [-6.291, 1.816, -2.798], [-1.573, 4.54, -2.798], [-3.145, 1.816, -2.798], [-9.436, 0.0, -2.226], [-6.291, 0.0, -2.226], [-7.864, 2.724, -2.226], [-3.145, 0.0, -2.226], [-4.718, 2.724, -2.226], [0.0, 0.0, -2.226], [-1.573, 2.724, -2.226], [-9.436, 0.0, -0.334], [-6.291, 0.0, -0.334], [-7.864, 2.724, -0.334], [-3.145, 0.0, -0.334], [-4.718, 2.724, -0.334], [0.0, 0.0, -0.334], [-1.573, 2.724, -0.334], [-11.009, -0.908, 0.334], [-7.864, -0.908, 0.334], [-9.436, 1.816, 0.334], [-4.718, -0.908, 0.334], [-6.291, 1.816, 0.334], [-1.573, 4.54, 0.334], [-3.145, 1.816, 0.334], [-11.009, -0.908, 2.3], [-7.864, -0.908, 2.3], [-9.436, 1.816, 2.3], [-4.718, -0.908, 2.3], [-6.291, 1.816, 2.3], [-1.573, 4.54, 2.3], [-3.145, 1.816, 2.3], [-9.436, 0.0, 2.872], [-6.291, 0.0, 2.872], [-7.864, 2.724, 2.872], [-3.145, 0.0, 2.872], [-4.718, 2.724, 2.872], [0.0, 0.0, 2.872], [-1.573, 2.724, 2.872], [-9.437, 0.0, 4.768], [-6.291, 0.0, 4.768], [-7.864, 2.723, 4.765], [-3.145, -0.0, 4.767], [-4.718, 2.723, 4.766], [-0.0, -0.001, 4.766], [-1.573, 2.724, 4.766], [-11.01, -0.91, 5.427], [-7.864, -0.91, 5.426], [-9.437, 1.817, 5.428], [-4.718, -0.91, 5.426], [-6.291, 1.818, 5.428], [-1.572, 4.539, 5.428], [-3.146, 1.816, 5.427], [-4.718, -0.911, 7.389], [-9.437, 1.818, 7.392], [-0.002, 1.813, 7.391], [-6.292, 1.819, 7.394], [-1.573, 4.538, 7.392], [-3.146, 1.816, 7.392], [-7.865, -0.912, 7.389], [-9.437, -0.0, 7.954], [-6.291, -0.0, 7.951], [-7.866, 2.723, 7.97], [-3.147, -0.001, 7.959], [-1.572, 2.722, 7.964], [-0.003, -0.002, 7.968], [-4.716, 2.723, 7.968], [-9.435, 0.002, 9.842], [-6.292, 0.002, 9.839], [-3.153, -0.002, 9.852], [-1.567, 2.719, 9.861], [-0.009, -0.005, 9.87], [-4.711, 2.721, 9.872], [-7.868, 2.721, 9.878], [-7.862, -0.892, 10.506], [-1.593, 4.533, 10.521], [-3.13, 1.804, 10.526], [-10.994, -0.906, 10.518], [-4.73, -0.9, 10.515], [-9.449, 1.802, 10.523], [-6.285, 1.804, 10.513], [-1.639, 4.498, 12.473], [-10.943, -0.924, 12.464], [-3.101, 1.762, 12.486], [-4.767, -0.906, 12.458], [-9.464, 1.766, 12.492], [-6.279, 1.772, 12.48], [-4.645, 2.636, 13.226], [-0.105, 5.343, 13.254], [-7.879, 2.664, 13.183], [-1.453, 2.611, 13.318], [-7.854, -0.876, 12.446], [-3.265, -0.095, 13.37], [-9.35, -0.024, 13.419], [-6.336, 0.007, 13.425], [-0.546, 3.913, 15.417], [-4.423, 1.189, 15.405], [-0.702, 1.19, 15.426], [-4.246, 3.904, 15.44], [-7.94, -1.576, 15.451], [-7.889, 1.165, 15.348], [-2.476, 2.556, 16.702], [-9.77, 2.563, 16.71], [-2.465, -0.16, 16.657], [-6.136, 2.567, 16.839], [-9.782, -0.163, 16.643], [-6.134, -0.177, 16.696], [-4.256, 3.922, 18.304], [-8.044, -1.521, 18.308], [-0.564, 1.198, 18.277], [-4.192, 1.196, 18.294], [-8.042, 1.199, 18.278], [-0.661, 3.922, 18.274], [-6.129, -0.167, 19.625], [-9.85, -0.16, 19.737], [-2.377, 2.557, 19.774], [-6.135, 2.555, 19.711], [-9.877, 2.557, 19.795], [-2.404, -0.164, 19.728], [-4.236, 3.924, 21.177], [-8.011, -1.517, 21.182], [-0.638, 1.2, 21.252], [-4.252, 1.196, 21.176], [-7.999, 1.202, 21.176], [-0.628, 3.924, 21.258]]}}, {"contact_face": "(110)", "contact_strains_percent": [3.7, 0.6], "area_angstrom2": 60.0, "formula": "Al28Ga34Ir28N63Ti29", "electron_barrier_eV": 2.05, "hole_barrier_eV": 2.13, "interface_energy_J_per_m2": 1.28, "rough_electron_barrier_at_the_opposite_face_eV": 1.0, "k_mesh": [4, 4, 1], "largest_force_eV_per_angstrom": 0.102, "relaxation_settled": true, "thickest_mixed_layer_angstrom": 2.4, "contact_atoms": 57, "contact_atoms_over_3.6_angstrom_from_the_semiconductors": 36, "structure_from_the_learned_potential": {"lattice_angstrom": [[-1.573, 8.172, 0.0], [-6.291, -5.448, 0.0], [-1.634, 2.273, 37.681]], "species": ["Ir", "Ir", "Ti", "Ti", "Ti", "Ir", "Ti", "Ir", "Ir", "Ir", "Ir", "Ir", "Ti", "Ti", "Ti", "Ti", "N", "N", "N", "N", "N", "N", "N", "Ti", "Ga", "Ga", "Ga", "Ga", "Ga", "Ga", "N", "N", "N", "N", "N", "N", "N", "Al", "Al", "Al", "Al", "Al", "Al", "Al", "N", "N", "N", "N", "N", "N", "N", "Ga", "Ga", "Ga", "Ga", "Ga", "Ga", "Ga", "N", "N", "N", "N", "N", "N", "N", "Al", "Al", "Al", "Al", "Al", "Al", "Al", "N", "N", "N", "N", "N", "N", "N", "Ga", "Ga", "Ga", "Ga", "Ga", "Ga", "Ga", "N", "N", "N", "N", "N", "N", "N", "Al", "Al", "Al", "Al", "Al", "Al", "Al", "N", "N", "N", "N", "N", "N", "N", "Ga", "Ga", "Ga", "Ga", "Ga", "Ga", "Ga", "Al", "Al", "N", "N", "N", "N", "N", "N", "N", "Al", "Al", "Al", "Al", "Al", "N", "N", "N", "N", "N", "Ti", "Ga", "Ga", "Ga", "N", "Ga", "N", "Ga", "Ga", "Ti", "Ti", "Ir", "Ti", "Ir", "Ga", "Ir", "Ir", "Ti", "Ti", "Ir", "Ir", "Ti", "Ir", "Ti", "Ir", "Ti", "Ir", "Ti", "Ir", "Ti", "Ir", "Ti", "Ir", "Ti", "Ir", "Ti", "Ir", "Ti", "Ir", "Ti", "Ir", "Ti", "Ir", "Ti", "Ir", "Ti", "Ir", "Ti", "Ir"], "cartesian_positions_angstrom": [[-2.867, 2.973, -14.669], [-6.411, 2.32, -14.657], [-4.957, 4.713, -14.611], [-4.33, 0.58, -14.588], [-0.727, 1.291, -14.522], [-2.046, -1.118, -14.604], [-1.476, 5.374, -14.539], [-5.603, -1.721, -14.596], [-5.061, -3.817, -12.786], [-2.727, 0.939, -12.749], [-3.148, 4.937, -12.681], [-6.137, 0.348, -12.641], [-3.737, -1.483, -12.428], [-1.324, 3.18, -12.369], [-4.666, 2.682, -12.372], [-1.674, 7.578, -12.364], [-4.694, -2.697, -10.713], [-3.166, -0.067, -10.681], [-3.155, 5.45, -10.542], [-6.311, 0.013, -10.478], [-1.609, 8.118, -10.456], [-1.512, 2.769, -10.453], [-4.716, 2.723, -10.422], [-4.77, -0.896, -9.913], [-3.103, 1.807, -9.916], [-6.257, -3.658, -9.902], [-4.712, 4.559, -9.873], [-1.618, -0.94, -9.823], [-6.295, 1.823, -9.805], [-1.613, 4.587, -9.799], [-3.131, 1.795, -7.948], [-6.265, -3.632, -7.942], [-4.724, -0.908, -7.934], [-4.723, 4.551, -7.919], [-1.59, -0.912, -7.895], [-1.581, 4.55, -7.872], [-6.29, 1.813, -7.876], [-1.563, 2.715, -7.332], [-4.704, 2.722, -7.329], [-0.001, 0.004, -7.312], [-4.715, -2.737, -7.302], [-3.145, 0.008, -7.299], [-6.303, 0.007, -7.283], [-3.158, 5.447, -7.286], [-4.72, -2.723, -5.435], [-6.29, -0.001, -5.421], [-3.15, 0.002, -5.433], [-4.712, 2.726, -5.449], [-0.004, 0.003, -5.439], [-1.572, 2.719, -5.452], [-3.15, 5.45, -5.421], [-6.295, -3.631, -4.749], [-1.575, 4.535, -4.749], [-4.718, -0.908, -4.745], [-6.288, 1.822, -4.753], [-1.573, -0.905, -4.746], [-3.145, 1.82, -4.751], [-4.72, 4.537, -4.747], [-6.291, -3.632, -2.798], [-1.573, 4.54, -2.798], [-4.718, -0.908, -2.798], [-6.291, 1.816, -2.798], [-1.573, -0.908, -2.798], [-3.145, 1.816, -2.798], [-4.718, 4.54, -2.798], [-4.718, -2.724, -2.226], [-6.291, 0.0, -2.226], [-3.145, 0.0, -2.226], [-4.718, 2.724, -2.226], [0.0, 0.0, -2.226], [-1.573, 2.724, -2.226], [-3.145, 5.448, -2.226], [-4.718, -2.724, -0.334], [-6.291, 0.0, -0.334], [-3.145, 0.0, -0.334], [-4.718, 2.724, -0.334], [0.0, 0.0, -0.334], [-1.573, 2.724, -0.334], [-3.145, 5.448, -0.334], [-6.291, -3.632, 0.334], [-1.573, 4.54, 0.334], [-4.718, -0.908, 0.334], [-6.291, 1.816, 0.334], [-1.573, -0.908, 0.334], [-3.145, 1.816, 0.334], [-4.718, 4.54, 0.334], [-6.291, -3.632, 2.3], [-1.573, 4.54, 2.3], [-4.718, -0.908, 2.3], [-6.291, 1.816, 2.3], [-1.573, -0.908, 2.3], [-3.145, 1.816, 2.3], [-4.718, 4.54, 2.3], [-4.718, -2.724, 2.872], [-6.291, 0.0, 2.872], [-3.145, 0.0, 2.872], [-4.718, 2.724, 2.872], [0.0, 0.0, 2.872], [-1.573, 2.724, 2.872], [-3.145, 5.448, 2.872], [-4.715, -2.726, 4.77], [-6.293, -0.003, 4.771], [-3.152, -0.007, 4.771], [-4.726, 2.736, 4.773], [-0.006, 0.007, 4.77], [-1.564, 2.732, 4.771], [-3.144, 5.442, 4.771], [-6.283, -3.626, 5.433], [-1.573, 4.546, 5.444], [-4.728, -0.919, 5.432], [-6.3, 1.813, 5.413], [-1.572, -0.916, 5.417], [-3.144, 1.822, 5.386], [-4.716, 4.555, 5.442], [-4.711, -2.735, 8.039], [-3.124, 5.457, 8.021], [-1.577, -0.922, 7.384], [-6.308, 1.813, 7.38], [-4.727, -0.932, 7.412], [-3.147, 1.824, 7.34], [-6.278, -3.621, 7.414], [-4.707, 4.56, 7.434], [-1.566, 4.546, 7.429], [-3.151, 0.005, 7.874], [-4.729, 2.722, 7.882], [-1.594, 8.176, 7.939], [-1.579, 2.718, 7.934], [-6.274, 0.008, 7.984], [-3.166, 0.068, 9.742], [-0.093, 0.023, 9.821], [-4.753, 2.688, 9.759], [-1.645, 2.686, 9.837], [-6.223, 0.022, 9.897], [-3.243, 1.827, 10.541], [-6.398, 1.881, 10.56], [-1.661, -0.844, 10.595], [-6.345, -3.658, 10.661], [-3.08, 5.456, 9.976], [-4.634, -0.902, 10.633], [-4.687, -2.774, 10.019], [-1.443, 4.497, 10.61], [-4.617, 4.444, 10.634], [-2.852, 5.554, 12.781], [-4.619, -2.998, 12.808], [-7.313, 2.627, 12.901], [-5.596, 0.577, 12.905], [-3.115, -0.763, 12.87], [-1.95, 1.512, 13.034], [-4.083, 3.228, 12.946], [-7.034, -1.639, 12.983], [-5.862, 2.887, 14.842], [-1.45, -0.46, 14.879], [-4.455, 5.322, 14.909], [-7.422, 0.442, 14.892], [-2.42, 3.488, 14.934], [-3.81, 1.147, 14.943], [-5.112, -1.221, 14.93], [-6.417, -3.586, 14.965], [-2.742, 5.614, 16.997], [-7.602, 2.531, 16.966], [-1.941, 1.505, 16.986], [-6.897, -1.551, 16.976], [-4.706, -3.22, 16.955], [-3.283, -0.859, 16.966], [-5.493, 0.807, 16.931], [-4.141, 3.227, 16.964], [-2.356, 3.556, 18.995], [-7.252, 0.496, 18.997], [-1.544, -0.518, 18.99], [-6.46, -3.582, 18.998], [-5.88, 2.872, 19.007], [-4.511, 5.256, 19.003], [-5.085, -1.194, 19.006], [-3.727, 1.175, 18.984], [-1.959, 1.543, 21.038], [-6.88, -1.536, 21.029], [-2.714, 5.587, 21.046], [-7.687, 2.545, 21.009], [-5.481, 0.834, 21.04], [-4.11, 3.204, 21.024], [-4.699, -3.241, 21.025], [-3.27, -0.861, 21.009]]}, "structure_relaxed_in_r2scan": {"lattice_angstrom": [[-1.573, 8.172, 0.0], [-6.291, -5.448, 0.0], [-1.643, 2.329, 37.596]], "species": ["Ir", "Ir", "Ti", "Ti", "Ti", "Ir", "Ti", "Ir", "Ir", "Ir", "Ir", "Ir", "Ti", "Ti", "Ti", "Ti", "N", "N", "N", "N", "N", "N", "N", "Ti", "Ga", "Ga", "Ga", "Ga", "Ga", "Ga", "N", "N", "N", "N", "N", "N", "N", "Al", "Al", "Al", "Al", "Al", "Al", "Al", "N", "N", "N", "N", "N", "N", "N", "Ga", "Ga", "Ga", "Ga", "Ga", "Ga", "Ga", "N", "N", "N", "N", "N", "N", "N", "Al", "Al", "Al", "Al", "Al", "Al", "Al", "N", "N", "N", "N", "N", "N", "N", "Ga", "Ga", "Ga", "Ga", "Ga", "Ga", "Ga", "N", "N", "N", "N", "N", "N", "N", "Al", "Al", "Al", "Al", "Al", "Al", "Al", "N", "N", "N", "N", "N", "N", "N", "Ga", "Ga", "Ga", "Ga", "Ga", "Ga", "Ga", "Al", "Al", "N", "N", "N", "N", "N", "N", "N", "Al", "Al", "Al", "Al", "Al", "N", "N", "N", "N", "N", "Ti", "Ga", "Ga", "Ga", "N", "Ga", "N", "Ga", "Ga", "Ti", "Ti", "Ir", "Ti", "Ir", "Ga", "Ir", "Ir", "Ti", "Ti", "Ir", "Ir", "Ti", "Ir", "Ti", "Ir", "Ti", "Ir", "Ti", "Ir", "Ti", "Ir", "Ti", "Ir", "Ti", "Ir", "Ti", "Ir", "Ti", "Ir", "Ti", "Ir", "Ti", "Ir", "Ti", "Ir", "Ti", "Ir", "Ti", "Ir"], "cartesian_positions_angstrom": [[-2.907, 2.904, -14.644], [-6.402, 2.26, -14.666], [-4.877, 4.652, -14.509], [-4.373, 0.536, -14.48], [-0.734, 1.247, -14.746], [-2.131, -1.141, -14.586], [-1.425, 5.309, -14.596], [-5.51, -1.759, -14.57], [-5.129, -3.865, -12.84], [-2.716, 0.85, -12.694], [-3.042, 4.936, -12.655], [-6.171, 0.335, -12.588], [-3.68, -1.632, -12.336], [-1.377, 3.024, -12.419], [-4.71, 2.634, -12.356], [-1.702, 7.595, -12.429], [-4.683, -2.683, -10.622], [-3.159, -0.063, -10.651], [-3.168, 5.452, -10.507], [-6.313, 0.019, -10.412], [-1.621, 8.127, -10.472], [-1.51, 2.765, -10.447], [-4.73, 2.723, -10.408], [-4.759, -0.872, -9.899], [-3.104, 1.806, -9.94], [-6.249, -3.652, -9.912], [-4.71, 4.552, -9.851], [-1.608, -0.935, -9.819], [-6.321, 1.83, -9.82], [-1.614, 4.575, -9.829], [-3.135, 1.798, -7.936], [-6.27, -3.632, -7.924], [-4.717, -0.908, -7.907], [-4.72, 4.547, -7.886], [-1.586, -0.909, -7.871], [-1.584, 4.547, -7.865], [-6.296, 1.822, -7.86], [-1.566, 2.717, -7.344], [-4.708, 2.72, -7.332], [-0.0, 0.008, -7.311], [-4.716, -2.734, -7.308], [-3.142, 0.01, -7.303], [-6.304, 0.007, -7.303], [-3.152, 5.446, -7.291], [-4.72, -2.723, -5.423], [-6.29, -0.001, -5.418], [-3.15, 0.003, -5.42], [-4.711, 2.724, -5.435], [-0.003, 0.004, -5.422], [-1.572, 2.719, -5.443], [-3.148, 5.45, -5.41], [-6.295, -3.63, -4.755], [-1.573, 4.534, -4.759], [-4.719, -0.908, -4.752], [-6.288, 1.82, -4.761], [-1.573, -0.905, -4.752], [-3.143, 1.82, -4.757], [-4.72, 4.537, -4.755], [-6.291, -3.632, -2.798], [-1.573, 4.54, -2.798], [-4.718, -0.908, -2.798], [-6.291, 1.816, -2.798], [-1.573, -0.908, -2.798], [-3.145, 1.816, -2.798], [-4.718, 4.54, -2.798], [-4.718, -2.724, -2.226], [-6.291, 0.0, -2.226], [-3.145, 0.0, -2.226], [-4.718, 2.724, -2.226], [0.0, 0.0, -2.226], [-1.573, 2.724, -2.226], [-3.145, 5.448, -2.226], [-4.718, -2.724, -0.334], [-6.291, 0.0, -0.334], [-3.145, 0.0, -0.334], [-4.718, 2.724, -0.334], [0.0, 0.0, -0.334], [-1.573, 2.724, -0.334], [-3.145, 5.448, -0.334], [-6.291, -3.632, 0.334], [-1.573, 4.54, 0.334], [-4.718, -0.908, 0.334], [-6.291, 1.816, 0.334], [-1.573, -0.908, 0.334], [-3.145, 1.816, 0.334], [-4.718, 4.54, 0.334], [-6.291, -3.632, 2.3], [-1.573, 4.54, 2.3], [-4.718, -0.908, 2.3], [-6.291, 1.816, 2.3], [-1.573, -0.908, 2.3], [-3.145, 1.816, 2.3], [-4.718, 4.54, 2.3], [-4.718, -2.724, 2.872], [-6.291, 0.0, 2.872], [-3.145, 0.0, 2.872], [-4.718, 2.724, 2.872], [0.0, 0.0, 2.872], [-1.573, 2.724, 2.872], [-3.145, 5.448, 2.872], [-4.712, -2.73, 4.76], [-6.293, -0.004, 4.762], [-3.148, -0.01, 4.76], [-4.725, 2.736, 4.762], [-0.006, 0.003, 4.76], [-1.562, 2.731, 4.761], [-3.142, 5.442, 4.762], [-6.282, -3.629, 5.436], [-1.574, 4.545, 5.449], [-4.726, -0.92, 5.432], [-6.298, 1.813, 5.42], [-1.571, -0.919, 5.428], [-3.144, 1.819, 5.392], [-4.713, 4.553, 5.45], [-4.715, -2.732, 8.041], [-3.126, 5.454, 8.045], [-1.575, -0.924, 7.383], [-6.306, 1.814, 7.369], [-4.724, -0.932, 7.388], [-3.148, 1.82, 7.328], [-6.28, -3.626, 7.396], [-4.706, 4.557, 7.424], [-1.567, 4.545, 7.418], [-3.153, 0.002, 7.891], [-4.728, 2.718, 7.9], [-1.589, 8.176, 7.961], [-1.58, 2.712, 7.941], [-6.268, 0.006, 7.987], [-3.174, 0.059, 9.741], [-0.079, 0.024, 9.833], [-4.756, 2.682, 9.764], [-1.643, 2.676, 9.825], [-6.222, 0.013, 9.871], [-3.242, 1.817, 10.532], [-6.393, 1.855, 10.594], [-1.666, -0.824, 10.616], [-6.337, -3.649, 10.675], [-3.082, 5.455, 9.99], [-4.647, -0.902, 10.682], [-4.693, -2.76, 9.98], [-1.433, 4.483, 10.6], [-4.653, 4.446, 10.638], [-2.934, 5.512, 12.684], [-4.686, -3.027, 12.921], [-7.282, 2.644, 12.921], [-5.671, 0.557, 13.007], [-3.139, -0.768, 12.868], [-1.995, 1.514, 12.973], [-4.098, 3.248, 12.911], [-7.019, -1.634, 12.946], [-5.846, 2.901, 14.854], [-1.452, -0.46, 14.802], [-4.337, 5.35, 14.896], [-7.534, 0.417, 14.871], [-2.418, 3.501, 14.861], [-3.73, 1.188, 14.928], [-5.075, -1.218, 14.969], [-6.547, -3.601, 14.941], [-2.74, 5.617, 17.076], [-7.737, 2.504, 16.914], [-1.966, 1.508, 17.068], [-6.999, -1.565, 16.94], [-4.702, -3.227, 16.78], [-3.189, -0.838, 16.921], [-5.549, 0.814, 16.765], [-4.004, 3.277, 16.938], [-2.352, 3.563, 19.124], [-7.154, 0.51, 18.946], [-1.548, -0.518, 19.095], [-6.39, -3.574, 18.935], [-5.885, 2.883, 18.77], [-4.613, 5.256, 18.95], [-5.085, -1.193, 18.786], [-3.834, 1.173, 18.926], [-1.982, 1.47, 20.964], [-6.704, -1.502, 20.958], [-2.716, 5.656, 20.955], [-7.502, 2.565, 20.926], [-5.488, 0.85, 20.985], [-4.276, 3.192, 20.953], [-4.721, -3.252, 20.961], [-3.475, -0.88, 20.936]]}}], "notes_on_the_results": {"notes": ["in cell 1 the two interfaces together hold much more N than the semiconductor's formula gives, as the search could add and remove atoms; a real contact with less N to draw on could have another barrier", "in 1 of its 2 cells the two crystals have mixed, so the interface isn't abrupt: the barrier there is that of the mixed layer found, and not of the contact's own crystal and face, and the interface energy includes the heat of that reaction, as far as this thin cell and short search let it go", "the search could add or remove atoms at the chemical potentials given, as if from a reservoir, and the interface energy includes what that gained; had the two crystals been their only source, with pure elements left over or the alloy's proportions shifted, the same cells would give 1.38 J/m², or less if those elements reacted in turn"]}, "run_times": ["structure search with the learned potential PET-MAD, 6 runs (74 to 211 atoms): 258 to 1,037 s each on 16 vCPUs (AMD EPYC, Intel Xeon).", "r²SCAN relaxation in our DFT code, 2 runs (182 to 188 atoms): 311 to 796 s each on 16 vCPUs (AMD EPYC, Intel Xeon).", "r²SCAN single point in our DFT code (188 atoms): 1,565 s on 16 vCPUs (AMD EPYC).", "r²SCAN single point in our DFT code (182 atoms): 214 s on 16 vCPUs (AMD EPYC)."]}